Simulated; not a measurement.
{"formula": "UAsSe4", "space_group": "P2/m", "property": "a calculation that gave no result", "of": {"calculation": "the peeling of one layer"}, "method": {"name": "the peeling of one layer, for the crystal as relaxed in r²SCAN+rVV10", "program": "The DFT code for the ground state"}, "notes": ["The remaining notes are on the crystal's structure and ground state.", "A partly filled 5f shell has several states in r²SCAN, and a calculation can end in one that is up to 0.1 eV per atom above the lowest, with another gap and another ranking of the magnetic orders.", "The ground state's moments on uranium are the spins alone, without the orbital moments that spin–orbit coupling brings. The real moments on uranium, and their order, may be quite different, or they may vanish.", "r²SCAN puts the filled 5f levels of uranium too high and the empty ones too low, so the real gap may be much wider than r²SCAN's.", "r²SCAN+rVV10 can choose the wrong magnetic order, or give one to a crystal that really has none."], "caution": "Some of these results are doubtful; see the notes after them.", "structure": {"cell": {"a": 6.076, "b": 3.993, "c": 6.81, "beta": 89.64}, "sites": [["U", "1a", 0, 0, 0], ["As", "1f", 0, 0.5, 0.5], ["Se", "2m", 0.2425, 0, 0.6641], ["Se", "2n", 0.2516, 0.5, 0.1713]], "relaxed_in": "r²SCAN+rVV10", "starting_structure": "a calculated one from the Alexandria database"}, "ground_state": {"method": "r²SCAN+rVV10", "program": "dft", "energy_above_hull_meV_per_atom": 104, "magnetic_order": "antiferromagnetic"}, "notes_on_the_results": {"notes": ["Those differ slightly, which adds to the error of any difference between the runs, and can by itself fail a check.", "One of the crystal's layers was to be taken out into vacuum, but the free layer's band gap or moments differ so much from the crystal's that its magnetic electrons may have settled in another state, so the two energies aren't compared."]}, "run_times": {"this_calculation": ["r²SCAN+rVV10 single point (12 atoms, 120 k-points, spin-polarised): 30 s on 16 vCPUs (Intel Xeon).", "r²SCAN+rVV10 single point, 2 runs (12 atoms, 20 k-points, spin-polarised, cell with vacuum): 5.5 to 11 min each on 16 vCPUs (Intel Xeon).", "Together these used 4.5 vCPU-hours."]}}